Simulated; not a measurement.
{"formula": "KYSeS", "space_group": "R3m", "property": "band gap", "method": {"name": "HSE06, without phonons or spin–orbit coupling, but for the values that name the coupling", "program": "dft", "known_error": "In our tests on 150 semiconductors to which it gave 1 to 4 eV, HSE06 missed the measured gap by 0.3 eV on average, and was up to about 1 eV too narrow in ionic ones."}, "notes": ["The change that spin–orbit coupling makes to the gap is from HSE06 made self-consistent with it.", "In our tests on 16 gaps under 4 eV, HSE06 with the coupling was 0.2 eV narrower than measured on average, and it can be 1 eV narrower in an ionic crystal.", "Coordinates of k are in the reciprocal axes of the conventional cell."], "values": {"band_gap_eV": 2.91, "gap_type": "indirect", "valence_top_at": "Γ", "conduction_bottom_at": "zone-boundary point k = (0, 0.5, 1)", "least_direct_gap_eV": 3.73, "least_direct_gap_at": "zone-boundary point k = (0, 0.5, 1)", "band_gap_with_spin_orbit_eV": 2.8, "least_direct_gap_with_spin_orbit_eV": 3.68}, "structure": {"cell": {"a": 4.099, "c": 22.245}, "sites": [["K", "3a", 0, 0, 0], ["Y", "3a", 0, 0, 0.4945], ["Se", "3a", 0, 0, 0.2337], ["S", "3a", 0, 0, 0.7629]], "relaxed_in": "r²SCAN+rVV10", "starting_structure": "a calculated one from the Open Quantum Materials Database"}, "ground_state": {"method": "r²SCAN+rVV10", "program": "dft", "energy_above_hull_meV_per_atom": 5, "band_gap_eV": 2.38, "magnetic_order": "none"}, "run_times": {"this_property": ["HSE06 single point with band energies (4 atoms, 100 k-points, bands at 2 k-points): 13 s on 16 vCPUs (Intel Xeon).", "r²SCAN+SOC single point with band energies (4 atoms, 64 k-points, with a search for the band edges over many further k-points): 6 s on 16 vCPUs (Intel Xeon).", "HSE06+SOC single point (4 atoms, 100 k-points): 40 s on 16 vCPUs (Intel Xeon).", "r²SCAN single point, 2 runs (4 atoms): 3 s (100 k-points) and 4 s (392 k-points) on 4 vCPUs (AMD EPYC).", "r²SCAN single point with band energies, 2 runs (4 atoms, 100 k-points): 3 s (bands at 8 k-points) and 5 s (bands at 68 k-points) on 4 vCPUs (AMD EPYC).", "Together these used 17 vCPU-minutes."]}}